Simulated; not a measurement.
{"formula": "YIrPdIn", "space_group": "F-43m", "property": "Mössbauer parameters", "of": {"nucleus": "193Ir"}, "method": {"name": "r²SCAN", "program": "dft", "known_error": "In our tests its isomer shifts missed 7 measured ones by 0.12 mm/s on average, of a range of 2.5, but none was in an alloy."}, "notes": ["The parameters are for atoms at rest. They are calculated with harder PAW data than usual. Velocities are for the γ ray of 73 keV.", "The isomer shift is against Ir metal, from the density at the nucleus by a straight line that is fitted to the measured shifts of 7 sites. So few sites make the known error itself unsure, and five of them are complex ions, which we calculated in salts of our own choice.", "The values leave out spin–orbit coupling."], "structure": {"cell": {"a": 6.689}, "sites": [["Y", "4a", 0, 0, 0], ["Ir", "4c", 0.25, 0.25, 0.25], ["Pd", "4d", 0.75, 0.75, 0.75], ["In", "4b", 0.5, 0.5, 0.5]], "relaxed_in": "r²SCAN", "starting_structure": "a calculated one from the Alexandria database"}, "values": {"sites": {"Ir": {"isomer_shift_mm_per_s": 0.45, "quadrupole_splitting_mm_per_s": 0}}}, "ground_state": {"method": "r²SCAN", "program": "dft", "energy_above_hull_meV_per_atom": 99, "magnetic_order": "none"}, "notes_on_the_results": {"notes": ["By Löwdin's projections, Ir's d orbitals hold 8.21 electrons. These counts move charge from anions to cations, so they compare only between sites with like neighbours, and to about 0.03 electron."]}, "run_times": {"this_property": ["r²SCAN single point with electric field gradients, 2 runs (4 atoms, 800 eV cutoff): 57 s (17×17×17 k-mesh) and 2.2 min (24×24×24 k-mesh) on 4 vCPUs (Intel Xeon).", "r²SCAN single point (4 atoms, 14×14×14 k-mesh): 17 s on 4 vCPUs (Intel Xeon).", "Together these used 14 vCPU-minutes."]}}